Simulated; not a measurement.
{"formula": "Ba2Ca", "space_group": "Pnma", "property": "plasma frequency and Fermi velocity", "method": {"name": "r²SCAN", "program": "The DFT code and BoltzTraP2 26.3.1", "known_error": "In our tests on 28 metals, its plasma frequencies missed the measured ones by 13% in the median and were mostly too high, most of all in the magnets Fe and FeSn, at 1.7 and 2.6 times the measured."}, "notes": ["BoltzTraP2 interpolated the bands from 400 irreducible k-points. The sums over the Fermi surface are at 300 K, without spin–orbit coupling. The plasma frequency is Drude's, unscreened. All electrons are taken to have one mean free path λ, which isn't calculated. Correlations that make electrons heavier are left out.", "These are the figures of the magnetic order that is given, and can change much with that order."], "caution": "The crystal's structure or ground state is in some doubt; see the notes after the results.", "values": {"plasma_frequency_eV": 1.16, "rms_fermi_velocity_1e5_m_per_s": 1.72, "resistivity_times_mean_free_path_1e-16_ohm_m2": 68.7, "lowest_plasma_frequency_eV": 1.03, "highest_plasma_frequency_eV": 1.34, "resistivity_times_mean_free_path_along_best_axis_1e-16_ohm_m2": 52.0, "resistivity_times_mean_free_path_along_worst_axis_1e-16_ohm_m2": 86.5}, "structure": {"cell": {"a": 8.316, "b": 6.72, "c": 12.313}, "sites": [["Ba", "4c", 0.2132, 0.25, 0.2551], ["Ba", "4c", 0.094, 0.25, 0.5886], ["Ca", "4c", 0.0878, 0.25, 0.9337]], "relaxed_in": "r²SCAN", "starting_structure": "a calculated one from the Alexandria database"}, "ground_state": {"method": "r²SCAN", "program": "dft", "energy_above_hull_meV_per_atom": 29, "magnetic_order": "antiferromagnetic", "kind_of_order_is_decided_in_this_method": false}, "notes_on_the_results": {"notes": ["The plasma frequency is 1.34 eV along a, 1.09 along b and 1.03 along c, with a root mean square of 1.16. On their own k-mesh, these sums have 1.00 states per eV and atom at the Fermi level.", "The resistivity times λ is 52.0 × 10⁻¹⁶ Ω m² along a, 77.5 along b and 86.5 along c, with a harmonic mean of 68.7.", "The remaining notes are on the crystal's structure and ground state.", "The crystal's relaxation moved far from the starting structure.", "Started from a learned potential's guess instead, DFT relaxes the crystal into another form, with space group Pnma and 58.47 Å³ per atom, which is 13 meV per atom lower.", "Another structure of this formula, one from Alexandria in space group I4/mmm, lies 14 meV per atom below the crystal.", "Only some starts reach its moments, and DFT often gives such a metal moments that the real one lacks, so this one's may not be real."]}, "run_times": {"this_property": ["r²SCAN single point with band energies, 7 runs (12 atoms, 120 k-points, spin-polarised): from 2.7 min (bands at 320 k-points) to 5.5 min (bands at 400 k-points) on 16 vCPUs, summing to 29 min.", "BoltzTraP2, band interpolation and Boltzmann transport, 4 runs (12 atoms): from 3 s (22 bands, 30 irreducible k-points) to 4 s (24 bands, 400 irreducible k-points) on 4 vCPUs (AMD EPYC), summing to 13 s.", "Together these used 7.9 vCPU-hours."]}}